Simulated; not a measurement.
{"formula": "Yb2Ti2O7", "space_group": "Fd-3m", "property": "Bader charges", "method": {"name": "r²SCAN, with Bader's analysis of the density", "program": "our DFT code", "known_error": "In our tests on over 100 crystals, our DFT code's and VASP's mean charges of an element differed by 0.01 e in the median, and by about 0.3 e at most, in perchlorates, where our DFT code's match a calculation with all the electrons."}, "notes": ["Sites are numbered by element in the order of the structure's list, and are given only where an element's atoms differ by 0.05 e or more.", "A Bader charge is not an oxidation state: in a salt it's usually smaller, and in an alloy it also counts how the atoms share the space.", "Our own script averages the atoms' charges, and gives any maximum of the density on a bond between two like atoms of a non-metal or metalloid to those atoms.", "The values leave out spin–orbit coupling.", "The remaining notes are on the crystal's structure and ground state.", "r²SCAN binds trivalent Yb too weakly, by about 0.6 eV for each Yb atom beyond its usual error, and divalent YbCl₂ by 0.4, in our tests against measurement. It also puts Yb's filled 4f levels too high, which narrows the gap of a compound of divalent Yb or closes it.", "Beside the open 4f shell of trivalent Ce, Eu or Yb, the gap in r²SCAN usually opens at the 4f levels, and was 4 to 8 times too narrow in our tests on five oxides.", "With spin–orbit coupling a gap in r²SCAN is usually too narrow, so it needn't be nearer the real one than the gap without.", "r²SCAN can choose the wrong magnetic order, or give one to a crystal that really has none."], "caution": "The crystal's structure or ground state is in some doubt; see the notes after the results.", "values": {"mean_charges_e": {"Yb": 2.17, "Ti": 2.38, "O": -1.3}, "charges_of_unlike_sites_e": {"O1": -1.39, "O2": -1.29}, "mean_basin_volumes_Å3": {"Yb": 12.1, "Ti": 6.7, "O": 12.6}}, "structure": {"origin_choice": 2, "cell": {"a": 10.016}, "sites": [["Yb", "16c", 0, 0, 0], ["Ti", "16d", 0.5, 0.5, 0.5], ["O", "8a", 0.125, 0.125, 0.125], ["O", "48f", 0.4185, 0.125, 0.125]], "relaxed_in": "r²SCAN", "starting_structure": "a measured one from the Crystallography Open Database"}, "ground_state": {"method": "r²SCAN", "program": "our DFT code", "energy_above_hull_meV_per_atom": 0, "magnetic_order": "ferromagnetic", "kind_of_order_is_decided_in_this_method": false}, "notes_on_the_results": {"notes": ["The remaining notes are on the crystal's structure and ground state.", "The magnetic order is undecided, since the lowest states are too close to rank with confidence.", "The gap depends on the order: in r²SCAN and on the same k-points, another state, with opposed spins and no net moment, has a gap that is 0.08 eV wider."]}, "run_times": {"this_property": ["Our DFT code, r²SCAN single point with Bader charges (22 atoms, 6×6×6 k-mesh, spin-polarised): 3.1 min on 4 vCPUs (Intel Xeon)."]}}